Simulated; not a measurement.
{"formula": "Ba(BF4)F", "space_group": "Pmn2_1", "property": "dielectric response", "method": {"name": "r²SCAN perturbation theory, at 0 K", "program": "our DFT code", "known_error": "In our tests against measurements, in r²SCAN, electronic permittivities of main-group and closed-shell compounds were typically 4% too high (65 crystals), and static ones under 20 were 4% off (85, mostly measured at room temperature)."}, "notes": ["The indices and the reflectance, at normal incidence, hold well below the gap and above the vibrations, and the polarisability is by Clausius and Mossotti's relation. A single permittivity is a mean over directions, and the single index and the reflectance follow from the mean electronic permittivity. The principal indices are listed lowest first, and the birefringence is their spread.", "Tensors have x along a and y in the plane of a and b, and a Born tensor is that of the atom at its site's listed position, with a row for each direction of the field. An element's sites are numbered in the structure's order.", "The listed frequencies are harmonic, at Γ and transverse, with each degenerate set given once, and a negative one is imaginary. Stability away from Γ wasn't calculated.", "The static permittivity is for a cell that keeps its shape, so it leaves out any part from a piezoelectric strain.", "The remaining notes are on the crystal's structure and ground state.", "The gap of a halide in r²SCAN is typically 25 to 35% too narrow, by our tests."], "caution": "Some of these results are doubtful; see the notes after them.", "structure": {"cell": {"a": 4.984, "b": 8.501, "c": 4.483}, "sites": [["Ba", "2a", 0, 0.1609, 0], ["B", "2a", 0, 0.6393, 0.095], ["F", "2a", 0, 0.4857, -0.0013], ["F", "2a", 0, 0.6511, 0.4054], ["F", "2a", 0, 0.9826, 0.4974], ["F", "4b", 0.2286, 0.7204, 0.9887]], "relaxed_in": "r²SCAN", "starting_structure": "a calculated one, made by putting other elements into a structure from the Materials Project or the Crystallography Open Database and relaxing it with the learned potential PET-OMat"}, "values": {"static_permittivity": 6.92, "electronic_permittivity": 2.14, "ionic_permittivity": 4.78, "refractive_index": 1.46, "principal_refractive_indices": [1.454, 1.468, 1.47], "birefringence": 0.016, "reflectance_below_the_gap": 0.035, "electronic_polarisability_Å3_per_formula_unit": 6.26, "static_permittivity_tensor": [[8.27, 0, 0], [0, 6.26, 0], [0, 0, 6.23]], "electronic_permittivity_tensor": [[2.16, 0, 0], [0, 2.11, 0], [0, 0, 2.16]], "born_charges_e": [{"site": "Ba", "mean": 2.63, "tensor": [[2.65, 0, 0], [0, 2.48, 0.01], [0, 0, 2.76]]}, {"site": "B", "mean": 2.46, "tensor": [[2.47, 0, 0], [0, 2.62, 0.13], [0, 0.05, 2.3]]}, {"site": "F1", "mean": -0.94, "tensor": [[-0.58, 0, 0], [0, -1.62, -0.27], [0, -0.23, -0.61]]}, {"site": "F2", "mean": -0.92, "tensor": [[-0.8, 0, 0], [0, -0.69, -0.12], [0, -0.1, -1.26]]}, {"site": "F3", "mean": -1.26, "tensor": [[-1.35, 0, 0], [0, -1.1, 0], [0, -0.02, -1.33]]}, {"site": "F4", "mean": -0.99, "tensor": [[-1.2, -0.41, 0.23], [-0.38, -0.85, 0.13], [0.21, 0.13, -0.93]]}], "infrared_active_frequencies_cm-1": [56, 65, 98, 99, 99, 115, 121, 129, 140, 145, 149, 166, 170, 195, 220, 266, 351, 355, 370, 523, 526, 527, 533, 535, 784, 787, 980, 1032, 1035, 1138, 1167], "permittivity_that_each_adds": [0.02, 0.0, 0.24, 0.0, 0.83, 0.0, 1.08, 0.07, 0.0, 0.0, 1.02, 0.04, 0.93, 0.0, 0.0, 0.19, 0.0, 0.0, 0.0, 0.01, 0.0, 0.0, 0.0, 0.01, 0.0, 0.0, 0.13, 0.1, 0.02, 0.01, 0.09], "other_optical_frequencies_cm-1": [-13, 84, 116, 163, 195, 358, 535, 988], "highest_polar_longitudinal_frequency_cm-1": 1245}, "ground_state": {"method": "r²SCAN", "program": "our DFT code", "energy_above_hull_meV_per_atom": 0, "magnetic_order": "none"}, "notes_on_the_results": {"notes": ["Of the 4.78 that the ions add to the mean permittivity, 1.08 comes from the vibration at 121 cm⁻¹ (kinetic energy 54% F and 41% Ba), 1.02 from that at 149 cm⁻¹ (89% F and 11% Ba) and 0.93 from that at 170 cm⁻¹ (82% F and 18% Ba).", "The lowest optical vibration's kinetic energy is 91% F, and the highest one's 78% B and 22% F.", "The lowest frequency is too near zero to tell whether the crystal would distort, since for such a vibration a real one under 29 cm⁻¹ can't be told from an imaginary one.", "By site, the lowest vibration's kinetic energy is 76% F4.", "The remaining notes are on the crystal's structure and ground state.", "An estimate puts this formula's other structure higher. It rests on a stored DFT result in VASP's r²SCAN, shifted by a fit to the scale of our DFT code's r²SCAN. Only the shift depends on a structure that a learned potential relaxed."]}, "run_times": {"this_property": ["Our DFT code, r²SCAN DFPT Γ-point phonons, permittivity and Born charges with their ground state (14 atoms, 48 k-points, further k-points of its own for the field's response): 29 s on 16 vCPUs (AMD EPYC)."]}}